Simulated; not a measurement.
{"material": "amorphous Zr₄₄La₂₂Si₂₀Hf₁₄ oxide", "nominal_atomic_percent": {"Hf": 4.84, "La": 7.61, "O": 65.4, "Si": 6.92, "Zr": 15.22}, "how_its_cells_were_made": "The learned potential PET-MAD-S 1.6 cooled 6 melts of about 102 atoms (starting temperature 3400 to 4300 K) at 76 to 95 K/ps, with its pressure corrected to DFT's, to 45% of their starting temperature, and then to 300 K in a few ps. VASP, in r²SCAN+rVV10 without spin, then relaxed each glass's atoms and volume at 0 K. Springs kept the hot anions from pairing. So fast a quench leaves more disorder than a real glass has, and the composition may really crystallise or unmix.", "cell": "Number 4 of 6. One cell's values scatter about the glass's.", "atoms_in_the_cell": {"Hf": 5, "La": 8, "O": 68, "Si": 7, "Zr": 16}, "structure": {"method": "A learned potential's quench, last relaxed in r²SCAN+rVV10 by our DFT code.", "cubic_cell_side_angstrom": 11.068, "positions_angstrom": {"Hf": [[5.46, 11.05, 1.74], [8.84, 9.15, 1.01], [1.32, 11.01, 7.51], [2.43, 1.37, 2.6], [5.43, 2.52, 3.82]], "La": [[10.67, 9.99, 4.1], [1.05, 4.1, 8.73], [3.51, 9.01, 4.06], [3.33, 8.1, 9.92], [6.91, 7.82, 6.64], [10.7, 5.69, 5.35], [8.5, 4.76, 8.41], [9.21, 5.62, 1.27]], "O": [[5.41, 3.92, 8.09], [1.97, 4.82, 4.21], [7.47, 7.54, 1.13], [10.52, 5.99, 7.97], [3.91, 2.01, 9.6], [6.48, 6.16, 8.71], [2.25, 4.42, 10.77], [0.82, 4.17, 6.51], [4.21, 5.08, 1.53], [0.44, 5.29, 1.83], [0.22, 8.04, 5.67], [10.79, 10.98, 6.29], [9.24, 5.54, 3.63], [4.54, 10.5, 10.73], [9.8, 2.74, 8.36], [3.79, 6.75, 3.42], [7.33, 2.25, 1.67], [1.49, 9.53, 0.13], [2.62, 7.09, 5.99], [3.34, 3.84, 6.38], [8.7, 6.7, 9.9], [1.27, 8.11, 8.21], [3.57, 10.77, 2.62], [5.13, 6.13, 6.59], [9.73, 3.31, 1.67], [5.56, 8.7, 8.99], [6.94, 5.24, 2.26], [5.74, 3.7, 11.0], [8.19, 5.71, 6.19], [7.15, 10.05, 7.47], [5.21, 0.5, 7.79], [5.09, 7.22, 0.18], [10.83, 10.72, 8.88], [0.47, 1.5, 1.61], [10.23, 10.54, 1.36], [2.16, 7.2, 0.85], [5.4, 1.97, 5.79], [5.53, 9.43, 5.33], [8.24, 1.19, 6.15], [8.15, 0.72, 8.82], [1.1, 8.67, 2.72], [5.32, 4.5, 4.29], [2.29, 3.35, 1.93], [7.61, 3.04, 4.42], [10.24, 2.96, 5.12], [7.77, 9.41, 10.31], [5.4, 8.99, 2.46], [1.24, 1.01, 4.17], [9.03, 8.63, 2.96], [8.21, 9.75, 5.28], [9.23, 0.95, 3.77], [3.4, 2.37, 4.14], [6.32, 1.01, 10.86], [3.74, 6.0, 8.86], [2.22, 9.64, 6.32], [10.59, 7.92, 0.44], [9.25, 8.57, 7.8], [4.65, 1.96, 1.91], [2.63, 1.01, 0.46], [9.64, 1.23, 10.8], [7.95, 2.99, 10.15], [7.48, 10.45, 1.83], [0.87, 2.17, 10.08], [10.49, 4.6, 10.41], [2.47, 10.84, 9.2], [6.69, 7.21, 4.12], [2.19, 1.67, 7.04], [6.08, 0.46, 3.75]], "Si": [[1.55, 8.13, 6.58], [8.9, 2.1, 4.92], [5.07, 5.51, 8.12], [1.02, 8.34, 1.13], [6.79, 2.53, 0.17], [3.45, 0.56, 10.22], [9.02, 1.91, 9.49]], "Zr": [[1.61, 2.81, 5.29], [6.78, 7.57, 10.23], [7.18, 9.19, 3.62], [4.3, 2.38, 7.47], [3.71, 5.46, 5.21], [0.54, 0.33, 10.86], [6.35, 0.15, 5.95], [0.49, 3.46, 0.72], [3.82, 3.42, 0.39], [9.25, 1.42, 1.82], [6.34, 10.64, 9.29], [5.57, 6.65, 2.09], [7.44, 5.18, 4.3], [2.34, 5.53, 2.23], [9.18, 10.6, 7.41], [10.35, 7.58, 9.05]]}}, "density": {"method": "The volume that VASP's r²SCAN+rVV10 gave after the learned potential's quench.", "known_error": "It was 4% from the measured density (root mean square) in 45 oxide glasses and dense films.", "g_per_cm3": 5.81}, "thermal_conductivity": {"method": "Calculated by the harmonic theory of Allen and Feldman, in r²SCAN+rVV10 without spin, by our plane-wave PAW DFT code. That relaxed the cell's atoms again at its volume, to 0.003 eV/Å, and found its force constants by perturbation theory, at 500 eV and Γ. They were interpolated to 4×4×4 wavevectors, with the long-ranged forces of the Born charges. A mode's diffusivity sums its couplings to the others by the heat flux, and we gave that sum's delta function a Gaussian's standard deviation of 1.1 meV, which is four spacings of the lower half of the modes. The modes have Bose–Einstein statistics, and the structure is frozen at every temperature. Anharmonicity, the long free paths of sound waves, any electrons' heat and a film's interfaces are left out.", "known_error": "It usually reads low, and it failed its check on films. For about 55 bulk oxide glasses at room temperature, it gave a median 0.8 of the measured value, and 0.65 to 1.1 for eight in ten. About a quarter of those were measured as diffusivities, which we multiplied by our own heat capacities. For 19 oxide and nitride films the median was 0.8 too, but that range was 0.5 to 1.6, and it predicted the changes between one laboratory's films no better than assuming none. In–Zn and In–Ga–Zn oxides read 0.45 to 0.75, and no oxide of Hf or Zr could be checked. Other temperatures are nearly unchecked, and the cold values can be much lower still, as Si₃N₄'s was at 100 K.", "cautions": ["Some of these results are doubtful; see the notes after them."], "at_300_k_w_per_m_k": 0.788, "along_x_y_and_z_at_300_k_w_per_m_k": [0.796, 0.808, 0.759], "by_temperature_w_per_m_k": {"100 K": 0.395, "150 K": 0.547, "200 K": 0.657, "250 K": 0.733, "300 K": 0.788, "400 K": 0.854, "500 K": 0.892, "600 K": 0.914}, "notes_on_the_results": {"cautions": ["In this cell, some interpolated modes away from Γ are imaginary, and are left out."]}}, "dielectric_response": {"method": "Perturbation theory in r²SCAN+rVV10 by our DFT code, on a shifted 2×2×2 mesh, with the ions' part from the harmonic modes at Γ. One soft mode can dominate that part in a cell.", "known_error": "These weren't themselves checked against measurements. In 356 oxide cells both constants were a median 2% above those of a method in VASP, whose static constant erred by about 25% against measured oxides. That one was 1.6 to 1.8 times too high for five of nine films with much La or Zr, and only 0.4 to 0.6 of the four highest measured constants, those of Nb₂O₅, SrTa₂O₆, LaLuO₃ and a bismuth borate.", "electronic_dielectric_constant": 4.13, "static_dielectric_constant": 18.3, "mean_born_charges_e": {"Hf": 4.94, "La": 4.29, "O": -2.38, "Si": 3.47, "Zr": 4.91}}, "run_times": ["r²SCAN+rVV10 relaxation, perturbation theory with a field and Allen–Feldman sums in our DFT code (104 atoms): 598 s on 16 vCPUs (AMD EPYC)."]}